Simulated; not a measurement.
{"formula": "BaRu3Sn6", "space_group": "Cmcm", "property": "Mössbauer parameters", "of": {"nucleus": "119Sn"}, "method": {"name": "r²SCAN", "program": "dft", "known_error": "In our tests its isomer shifts missed 27 measured ones by 0.12 mm/s on average, and its splittings were typically a quarter off, and too large for tin(II)."}, "notes": ["The parameters are for atoms at rest. Velocities are for the γ ray of 23.87 keV. The splitting has the sign of eQVzz, for the excited level's tabulated quadrupole moment Q of −132 mb (Stone, IAEA, INDC(NDS)-0833, 2021). A site's number counts its element's sites in the structure's order.", "The isomer shift is against CaSnO₃ or SnO₂, from the density at the nucleus by a straight line that is fitted to the measured shifts of 27 sites. How well it ranks similar crystals hasn't been tested.", "Spin–orbit coupling is left out, which can move the gradients at and beside Sn. In our tests it moved some heavy elements' by next to nothing, and Bi's in Bi₂Se₃ by over half.", "Where the asymmetry is near 1, the signs and Vzz's axis say little."], "values": {"sites": {"Sn1": {"isomer_shift_mm_per_s": 1.66, "quadrupole_splitting_mm_per_s": -1.64, "Vzz_1e21_V_per_m2": 19.0, "asymmetry": 0.5, "Vzz_axis": "along b"}, "Sn2": {"isomer_shift_mm_per_s": 2.02, "quadrupole_splitting_mm_per_s": 3.59, "Vzz_1e21_V_per_m2": 37.6, "asymmetry": 0.99}, "Sn3": {"isomer_shift_mm_per_s": 2.05, "quadrupole_splitting_mm_per_s": -1.78, "Vzz_1e21_V_per_m2": 19.7, "asymmetry": 0.73, "Vzz_axis": "at 86° to its shortest bond (to Ru)"}, "Sn4": {"isomer_shift_mm_per_s": 2.13, "quadrupole_splitting_mm_per_s": -2.19, "Vzz_1e21_V_per_m2": 26.2, "asymmetry": 0.22, "Vzz_axis": "at 64° to its shortest bond (to Ru)"}}, "mean_isomer_shift_mm_per_s": 2.01}, "structure": {"cell": {"a": 8.141, "b": 26.32, "c": 4.468}, "sites": [["Ba", "4c", 0, 0.0898, 0.25], ["Ru", "4c", 0, 0.5376, 0.25], ["Ru", "8g", 0.1887, 0.7162, 0.25], ["Sn", "4c", 0, 0.2514, 0.25], ["Sn", "4c", 0, 0.6352, 0.25], ["Sn", "8g", 0.1904, 0.8231, 0.25], ["Sn", "8g", 0.191, 0.4527, 0.25]], "relaxed_in": "r²SCAN", "starting_structure": "a calculated one from the Materials Project"}, "ground_state": {"method": "r²SCAN", "program": "dft", "energy_above_hull_meV_per_atom": 0, "magnetic_order": "none"}, "notes_on_the_results": {"notes": ["At Sn2 the asymmetry is so near 1 that the quadrupole splitting and Vzz have no sign.", "By Löwdin's projections, Sn2's valence shell holds 1.42 s and 2.43 p electrons, of which the p orbital along the axis of Vzz holds 1.02 electrons, and the two across it 0.70 each on average; Sn3's valence shell holds 1.41 s and 2.54 p electrons, of which the p orbital along the axis of Vzz holds 0.74 electrons, and the two across it 0.90 each on average; Sn4's valence shell holds 1.44 s and 2.58 p electrons, of which the p orbital along the axis of Vzz holds 0.69 electrons, and the two across it 0.94 each on average. These counts move charge from anions to cations, so they compare only between sites with like neighbours, and to about 0.03 electron. In our tests such counts followed large changes of a gradient, but not always those of about 10%. In a few test crystals an s electron was worth about +3.6 mm/s of shift, and a p electron −0.4."]}, "run_times": {"this_property": ["r²SCAN single point with electric field gradients, 2 runs (20 atoms): 21 s (180 k-points) and 22 s (378 k-points) on 16 vCPUs (AMD EPYC).", "r²SCAN single point (20 atoms, 180 k-points): 23 s on 16 vCPUs (AMD EPYC).", "Together these used 18 vCPU-minutes."]}}